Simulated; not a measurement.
{"formula": "K4SnO3", "space_group": "Pbca", "property": "spin–orbit splittings at the band edges", "method": {"name": "r²SCAN with spin–orbit coupling", "program": "dft", "known_error": "In our tests on 11 semiconductors with no atom heavier than tellurium, r²SCAN's split-off energies were typically 5% under the measured ones (in Carrier and Wei, arXiv:cond-mat/0403409), while its gaps are usually too narrow, and its spin splittings have had only one test against measurement (Sakano et al., arXiv:1205.3005)."}, "notes": ["The bands, and so the gap, were made self-consistent with spin–orbit coupling, with no atom moved.", "The crystal has an inversion, which with time reversal keeps every level twofold, so no band's spins are split.", "The remaining notes are on the crystal's structure and ground state.", "The gap in r²SCAN is typically 20 to 30% too narrow, by our tests."], "values": {"r²SCAN_gap_without_the_coupling_eV": 2.57, "r²SCAN_gap_with_the_coupling_eV": 2.57, "valence_top_at": "Γ", "conduction_bottom_at": "Γ", "valence_spin_splitting_meV": 0, "valence_spin_splitting_coefficient_α_eV_Å": 0, "conduction_spin_splitting_meV": 0, "conduction_spin_splitting_coefficient_α_eV_Å": 0}, "structure": {"cell": {"a": 6.475, "b": 11.212, "c": 18.892}, "sites": [["K", "8c", 0.0455, 0.1121, 0.2032], ["K", "8c", 0.1243, 0.6759, 0.6552], ["K", "8c", 0.2261, 0.1892, 0.4438], ["K", "8c", 0.2416, 0.0563, 0.0362], ["Sn", "8c", 0.1088, 0.5685, 0.8507], ["O", "8c", 0.041, 0.5928, 0.1559], ["O", "8c", 0.0439, 0.149, 0.5668], ["O", "8c", 0.1254, 0.0191, 0.9017]], "relaxed_in": "r²SCAN", "starting_structure": "a calculated one from the Materials Project"}, "ground_state": {"method": "r²SCAN", "program": "dft", "energy_above_hull_meV_per_atom": 0, "magnetic_order": "none"}, "notes_on_the_results": {"notes": ["Without the coupling, neither edge is a threefold level that lies clear of the other bands, so no split-off energy is given."]}, "run_times": {"this_property": ["r²SCAN+SOC single point with band energies (64 atoms, 8 k-points, with a search for the band edges over many further k-points): 96 s on 16 vCPUs (AMD EPYC)."]}}